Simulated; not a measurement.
{"formula": "CaAu2GaAl", "space_group": "P4/nmm", "property": "Bader charges", "method": {"name": "r²SCAN, with Bader's analysis of the density", "program": "our DFT code", "known_error": "In our tests on over 100 crystals, our DFT code's and VASP's mean charges of an element differed by 0.01 e in the median, and by about 0.3 e at most, in perchlorates, where our DFT code's match a calculation with all the electrons."}, "notes": ["Sites are numbered by element in the order of the structure's list, and are given only where an element's atoms differ by 0.05 e or more.", "A Bader charge is not an oxidation state: in a salt it's usually smaller, and in an alloy it also counts how the atoms share the space.", "Our own script averages the atoms' charges, and gives any maximum of the density on a bond between two like atoms of a non-metal or metalloid to those atoms.", "Electrons between the atoms, as in an electride, count as an atom's unless the density has a maximum there.", "The values leave out spin–orbit coupling."], "caution": "The crystal's structure or ground state is in some doubt; see the notes after the results.", "values": {"mean_charges_e": {"Ca": 1.45, "Au": -1.75, "Ga": 0.32, "Al": 1.72}, "charges_of_unlike_sites_e": {"Au1": -1.78, "Au2": -1.71}, "mean_basin_volumes_Å3": {"Ca": 14.4, "Au": 30.5, "Ga": 17.0, "Al": 8.7}}, "structure": {"origin_choice": 2, "cell": {"a": 4.385, "c": 10.511}, "sites": [["Ca", "2c", 0.25, 0.25, 0.2539], ["Au", "2a", 0.75, 0.25, 0], ["Au", "2c", 0.25, 0.25, 0.6373], ["Ga", "2b", 0.75, 0.25, 0.5], ["Al", "2c", 0.25, 0.25, 0.8736]], "relaxed_in": "r²SCAN", "starting_structure": "a calculated one from the Open Quantum Materials Database"}, "ground_state": {"method": "r²SCAN", "program": "our DFT code", "energy_above_hull_meV_per_atom": 14, "magnetic_order": "none"}, "notes_on_the_results": {"notes": ["The remaining notes are on the crystal's structure and ground state.", "Another structure of this formula, one from OQMD in space group P4/nmm too but with its atoms arranged differently, lies 13 meV per atom below the crystal."]}, "run_times": {"this_property": ["Our DFT code, r²SCAN single point with Bader charges (10 atoms, 432 k-points): 41 s on 4 vCPUs (AMD EPYC)."]}}